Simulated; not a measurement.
{"formula": "LiAc2NbO6", "space_group": "P2_1/c", "property": "orbital make-up of the electronic states", "method": {"name": "r²SCAN, with Löwdin's projections of the states", "program": "our DFT code", "known_error": "In our tests on 61 crystals, our DFT code and VASP agreed within 0.05 eV on a centre and 1 point on a share nine times in ten, but another choice of orbitals often changes a share by 10 to 60% of itself, and typically moves a centre by 0.1 eV, or by 0.3 for an early metal's d and 0.7 for a metal's p."}, "notes": ["Our DFT code projects the states on free atoms' orbitals, made orthogonal by Löwdin's method, and our own script averages over energy, so counts and shares are approximate.", "A shell's centre is the mean energy of the middle 80% of its filled states, over all its element's atoms, and its marks are the means around their 10% and 90% points. Its count includes its share of the bonds, so a formally empty shell has one too.", "What a shell has below the lowest energy that is counted, as in the 2s bands of N, O and F, is left out, so its count can be short.", "Energies are from the valence-band top, and states are counted down to −12 eV. A shell may have gaps between its marks, so its centre is a mean and needn't be a level. Weight in a distant band can pull a mark far out, and the centre too.", "The shares of the highest filled and the lowest empty state are means over any states that are degenerate with them. Those within 0.3 eV can differ, since a flatter band nearby can outweigh that state.", "The rest of the states lies in shells that aren't named, such as most elements' outer s, or in no orbital, as between the atoms. Most metals' empty p shells aren't projected on, so their neighbours' counts and shares take in part of that weight.", "The d shell of Ac is wide enough to take in part of the neighbours' states, so its weight in the filled states can be too high.", "The f shell of Ac is empty in the free atom, so its count is mixed in from other states, and its weight in the filled states depends much on the projection.", "r²SCAN puts the empty f levels of Ac too low, so their share of the lowest empty states can be too high.", "The values leave out spin–orbit coupling.", "The remaining notes are on the crystal's structure and ground state.", "In a wide-gap oxide of Ti, V, Nb, Ta, Mo or W, the gap in r²SCAN is typically 0 to 15% below the measured edge of absorption, by our tests."], "values": {"filled_shells": {"Ac 6d": {"electrons_per_atom": 1.1, "centre_eV": -2.25, "lower_mark_eV": -3.6, "upper_mark_eV": -0.8}, "Ac 5f": {"electrons_per_atom": 0.4, "centre_eV": -1.66, "lower_mark_eV": -3.4, "upper_mark_eV": -0.5}, "Nb 4d": {"electrons_per_atom": 2.5, "centre_eV": -3.18, "lower_mark_eV": -3.8, "upper_mark_eV": -2.2}, "O 2p": {"electrons_per_atom": 4.8, "centre_eV": -1.6, "lower_mark_eV": -3.4, "upper_mark_eV": -0.3}}, "shares_within_0.3_eV_of_the_valence_band_top_percent": {"O 2p": 93, "Ac 6d": 2, "Ac 5f": 1, "the rest": 3}, "shares_within_0.3_eV_of_the_conduction_band_bottom_percent": {"Nb 4d": 63, "O 2p": 18, "Ac 6d": 10, "Ac 5f": 5, "the rest": 4}, "shares_of_the_highest_filled_state_percent": {"O 2p": 95, "Ac 6d": 1, "the rest": 4}, "shares_of_the_lowest_empty_state_percent": {"Nb 4d": 64, "O 2p": 15, "Ac 6d": 10, "Ac 5f": 7, "the rest": 4}}, "structure": {"cell": {"a": 5.753, "b": 5.764, "c": 9.936, "beta": 125.39}, "sites": [["Li", "2a", 0, 0, 0], ["Ac", "4e", 0.2436, 0.0321, 0.7488], ["Nb", "2d", 0.5, 0, 0.5], ["O", "4e", 0.1904, 0.2052, 0.463], ["O", "4e", 0.2568, 0.7256, 0.4601], ["O", "4e", 0.333, 0.0172, 0.2603]], "relaxed_in": "r²SCAN", "starting_structure": "a calculated one from the Alexandria database"}, "ground_state": {"method": "r²SCAN", "program": "our DFT code", "energy_above_hull_meV_per_atom": 0, "magnetic_order": "none"}, "run_times": {"this_property": ["Our DFT code, r²SCAN single point with density of states (20 atoms, 75 k-points, 700-point k-mesh for the density of states): 76 s on 16 vCPUs (Intel Xeon)."]}}